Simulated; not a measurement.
{"formula": "IrTeSe2", "space_group": "P1", "property": "optical response and colour of a metal", "method": {"name": "r²SCAN", "program": "dft", "known_error": "In our tests on 21 metals, its reflectance near 633 nm missed the measured one by 4 percentage points in the median, but by 19 to 28 in copper, TiN and AuAl₂, and in an earlier test by 38 in VN."}, "notes": ["The spectrum is that of independent particles, without local fields or spin–orbit coupling. The free electrons' damping isn't calculated, but taken as 0.1 eV. The transitions between bands are smeared by 0.1 eV, and their lifetimes, which would smooth peaks and dips, are left out.", "A reflectance is a flat surface's at normal incidence, and the colour is that of its mirror reflection in daylight. They and ε are means over polarisations. The film is free-standing and has that mean ε, and the sunlight is AM1.5G. The sphere is far smaller than the wavelength, and a value for a range is a mean over photon energy."], "caution": "The crystal's structure or ground state is in some doubt; see the notes after the results.", "values": {"unscreened_plasma_energy_of_free_electrons_eV": null, "polarisation_of_plasmon_and_onset": "none, as they are those of the mean ε", "lowest_plasmon_eV": null, "interband_onset_eV": 0.82, "reflectance_percent": {"450 nm": 44, "550 nm": 46, "633 nm": 44, "650 nm": 44}, "permittivity_at_633_nm": {"ε1": 16, "ε2": 14}, "interband_ε2": {"0.5 eV": 0.0, "0.75 eV": 0.21, "1 eV": 4.9, "1.25 eV": 8.3, "1.5 eV": 10, "2 eV": 15, "3 eV": 14, "5 eV": 7.0}, "colour_CIELAB": {"L*": 73, "a*": -1, "b*": 1, "C*": 2}, "sunlight_absorbed_by_an_opaque_piece_percent": 57, "daylight_through_a_10_nm_film_percent": 26, "width_of_hyperbolic_range_eV": 0.0, "absorption_of_a_small_sphere_in_water_um2_per_um3": {"400 to 700 nm": 9.9, "700 to 1350 nm": 2.1}, "mean_interband_ε2_from_800_to_2500_nm": 4.8}, "structure": {"cell": {"a": 5.196, "b": 6.092, "c": 6.864, "alpha": 64.72, "beta": 88.47, "gamma": 88.09}, "sites": [["Ir", "1a", 0, 0, 0], ["Ir", "1a", 0.0022, 0.6928, 0.6147], ["Te", "1a", 0.2127, 0.3868, 0.9888], ["Te", "1a", 0.688, 0.9821, 0.3121], ["Se", "1a", 0.1871, 0.0553, 0.6345], ["Se", "1a", 0.2782, 0.7183, 0.3035], ["Se", "1a", 0.8033, 0.6464, 0.9736], ["Se", "1a", 0.8185, 0.3079, 0.6428]], "relaxed_in": "r²SCAN", "starting_structure": "a calculated one from the Alexandria database"}, "ground_state": {"method": "r²SCAN", "program": "dft", "energy_above_hull_meV_per_atom": 92, "magnetic_order": "none"}, "notes_on_the_results": {"notes": ["In this method it is a semimetal, whose few free carriers depend on how the Fermi level is smeared. Their plasma energy comes out about 0.4 eV (0.5 at 32° from c, 0.4 at 34° from a and 0.2 at 28° from b), which is too rough to count as a value, and the plasmon gets none either.", "Up to 8 eV, the mean ε₂ of the transitions between bands has a local peak of 17 at 2.3 eV. It first reaches 1 at 0.82 eV.", "At 633 nm, depending on the polarisation, the reflectance runs from 40 to 48%, a contrast of 8 points.", "The absorption of a small sphere of it in water has no strong, clear peak between 0.5 and 5 eV, but rises to 60 μm² per μm³ by 5 eV. The sphere's plasmon needs ε₁ near −3.5 and a small ε₂.", "From 3.75 eV to 5.96 eV, ε₁ is negative for one polarisation and positive for another, and that is the widest of several such stretches. But to count as hyperbolic it has to be larger in size than ε₂ in both, and no such range is 0.05 eV wide. Within that stretch it comes nearest at 4.79 eV, where ε is −2.9 + 8.6i at 15° from b and 2.7 + 8.0i nearly perpendicular to the bc plane.", "The remaining notes are on the crystal's structure and ground state.", "The ground state's bands, in r²SCAN, touch or overlap only slightly, and that functional can close a real gap."]}, "run_times": {"this_property": ["r²SCAN single point with independent-particle optics (8 atoms, 350 k-points, 130 bands, k·p interpolation between the k-points): 2.6 min on 16 vCPUs (Intel Xeon)."]}}